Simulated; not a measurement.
{"property": "capture of carriers at a defect's level", "host": "monoclinic HfO₂", "formula": "HfO2", "space_group": "P2_1/c", "defect": "W on a site of Hf next to Y on a site of Hf", "symbol": "W_Hf–Y_Hf", "level": "(+1/0)", "series": ["Capture at the levels of W_Hf–Y_Hf in monoclinic HfO₂", "Capture at the (+1/0) level of W_Hf in monoclinic HfO₂, alone and with a neighbouring defect", "Capture at the (+1/0) level of Y_Hf in monoclinic HfO₂, alone and with a neighbouring defect"], "method": "Every value is calculated by DFT, and not measured, in our plane-wave PAW DFT code. Each is under its method's name: the screened hybrid HSE06; DD-r²SCAN, which is r²SCAN with a share of 1/ε∞ = 0.22 of unscreened exact exchange; the middle-range hybrid HISS; or plain r²SCAN, whose gap is too narrow. The cell has 144 sites, on r²SCAN's lattice, with one mean-value k-point and smooth cutoffs centred on 510 eV (HSE06 and HISS) and 540 eV (DD-r²SCAN and r²SCAN). Each charge's start came from a search of many sites, shapes and spins in r²SCAN and HSE06, on an earlier build. HSE06 relaxed those starts. To find two states that a downhill path joins, one charge's structure is then given the other charge and relaxed. Each method relaxed both states at those spins, and followed each along the line through the minima, with closed shells kept unpolarised. Lower electronic states were searched for at both minima's structures, and not at the other points. The points take a looser SCF tolerance than the default, which moved a test's energy by under 0.2 meV. Where the carrier leaves its orbital on the defect, the difference of the two curves is extended as a straight line. Levels have Kumagai and Oba's correction (Phys. Rev. B 89, 195205), and count from that method's own band edges. The ions beyond the cell are added, as a second vibration that a point charge displaces, to the relaxation energies, Huang–Rhys factors, light, barriers and cross-sections. Cross-sections follow Alkauskas, Yan and Van de Walle (Phys. Rev. B 90, 075202), on each method's anharmonic curves. All take HSE06's electron–phonon coupling with the bands within 26 meV of the edge, uncorrected for the cell's charge, and a point charge's Sommerfeld factor at HSE06's harmonic mean mass. That analysis is by our own code. There is no spin–orbit coupling, dispersion term, vibrational entropy or narrowing of the gap by vibrations.", "lab_check": {"result": "This kind missed most of the marks that were set before it was compared with measurements. Only its levels passed. The figures are HSE06's, mostly for Si, Ge and GaN, and no gate oxide or silicon nitride was checked.", "levels": "Passed in HSE06 and DD-r²SCAN, and missed in the other two. 55 of 57 were found, and missed by 0.13 eV on average (10% of the gap), and by up to 0.67. DD-r²SCAN's missed by 0.13, HISS's by 0.18 and r²SCAN's by 0.28. Differences within a host missed by 0.14 eV, which is 90% of their mean size, though those over 0.2 eV had the right sign in 93% of pairs. The only three in oxides (Ga₂O₃ and ZnO) were all about 0.4 eV too shallow (34 to 71% of their depth). HSE06's gaps of GaN and AlN are 8% too narrow, and the other hybrids' 5 to 16% too wide. Oxides' gaps may be further off.", "relaxation_energies": "Missed. 20 were too large by 0.17 eV on average (53% of the measured mean), as an offset and not a factor, and the other hybrids' were larger still. In GaN about 0.07 eV of that comes from how the measured ones are defined. Changes within a host were good to 28%, and those over 0.1 eV had the right sign in 96% of pairs. Ten phonon energies were 37% too low, largely as they leave out the ions beyond the cell.", "light": "Missed. All 16 energies were too low, by 0.45 eV on average (17%; DD-r²SCAN's missed by 12% and HISS's by 11%) and by up to 1.3 in ZnO, though changes over 0.2 eV within a host all had the right sign. Ten widths in GaN were within 11% on average, but their order was unreliable.", "cross_sections": "Missed badly. 30 of 44 got a value. The 16 that release under three times their relaxation energy were off by a median factor of 10, and by up to 10⁵. The other 14 were off by a median factor of about 6,000, and by up to 10¹⁰ or more, nearly all too low, as were all 7 at attractive centres.", "barriers": "Missed. The cross-sections' own had a value for only 11, which missed by 0.02 eV on average, or as much as their size. Of the 16 classical barriers on the curves, 8 were under 0.1 eV, and the rest were 0.12 to 2.3 eV. So a high barrier or a small cross-section here doesn't show that the real capture is slow."}, "known_error": "A random sample, of 69 levels of 25 defects, was repeated in HSE06 in a cell about twice as large, at one k-point. In gaps over 2 eV the levels moved by 0.3% of the gap on average, the relaxation energies by 1.5% of their mean and the barriers by 5% of theirs. In narrower gaps those were 1.3%, 7% and 27%, the last mostly in a few cases. Cross-sections typically moved under twofold, but at worst by over 10⁵ (in Ge). By the later, fuller set of those repeats, about one in nine distances between the minima, and one in seven Huang–Rhys factors, moved by 10% or more. Searching 26 crossings in all coordinates changed their barriers by about 20% of their mean, and lowered 5 by over 0.1 eV. In a small cell, VASP's HSE06 repeated 172 sums of the two relaxation energies to 0.3% of their mean in the wider gaps, and to 0.5% in the narrower. In one more it ended in another electronic state, and was 55% higher. A barrier that rests on an extended curve is rough. Searching 61 defects again, with three times the random moves, found a lower state at 7 of their 183 stable charges (4%).", "definitions": "Q is the mass-weighted distance along the straight line from the higher charge's minimum (x = 0) to the lower's (x = 1). A charge's relaxation energy is its energy at the other's structure above its own minimum. Its phonon energy is from the cell's curvature along Q about that minimum, and its Huang–Rhys factor counts the phonons in its relaxation. A barrier on the curves is the least classical energy at which the two states meet, with the carrier at its band's edge. Tunnelling or a crossing off the line can make a real activation energy far lower, and a repulsive centre's field adds to it. Marcus's is (released − λ)²/4λ, for the mean relaxation energy λ, where the two are within twofold. A capture is inverted if it releases more than the final charge's relaxation energy. Light's energies are vertical ones, between the level and that band's edge. They're given where they lie in the gap and both charges keep the carrier on the defect, and don't show that it glows. A width is at half height, for a Gaussian. It takes one vibration along the line for all those in the cell, and so is narrower than they would give wherever soft and stiff ones both take part. A cross-section is for direct capture by many phonons alone, into one final structure, and is the coefficient over √(3kT/m), with the density-of-states mass. It leaves out capture through excited or hydrogen-like states, other vibrations, Auger capture and light, so a real one can be far larger. The carrier is taken to be in its band, though many oxides trap holes by themselves. A host's atom between the sites, with an empty site beside it, has sometimes just swung aside by about 1 Å, with its bonds whole. A small v is a vacancy.", "notes_with_values_in_HSE06_unless_they_name_another_method": ["In this host HSE06 traps a hole with no defect, about 0.11 eV from its band's edge. So a defect binds one only by as much as its level is deeper than that."], "band_gap_eV": {"HSE06": 5.72, "DD-r²SCAN": 6.58, "HISS": 6.58, "r²SCAN": 4.59}, "level_above_valence_band_eV": {"HSE06": 3.06, "DD-r²SCAN": 3.39, "HISS": 3.4, "r²SCAN": 2.46}, "distance_between_the_minima_u½Å": {"HSE06": 1.63, "DD-r²SCAN": 1.68, "HISS": 1.64, "r²SCAN": 1.57}, "longest_move_of_an_atom_Å": {"HSE06": 0.12, "DD-r²SCAN": 0.13, "HISS": 0.12, "r²SCAN": 0.11}, "part_of_each_relaxation_energy_from_ions_beyond_the_cell_eV": 0.28, "states": [{"charge": 1, "net_spin_μB": 0, "structure_in_HSE06": "One W lies on a 7-fold site of Hf, with 7 O at 1.84 to 2.22 Å. One Y lies on a 7-fold site of Hf, with 7 O at 2.15 to 2.37 Å. Those two atoms are 3.34 Å apart.", "relaxation_energy_eV": {"HSE06": 0.9, "DD-r²SCAN": 0.93, "HISS": 0.97, "r²SCAN": 0.82}, "phonon_energy_meV": {"HSE06": 44, "DD-r²SCAN": 45, "HISS": 47, "r²SCAN": 43}, "Huang_Rhys_factor": {"HSE06": 17.0, "DD-r²SCAN": 18.0, "HISS": 18.0, "r²SCAN": 16.0}}, {"charge": 0, "net_spin_μB": 1, "structure_in_HSE06": "One W lies on a 7-fold site of Hf, with 7 O at 1.92 to 2.22 Å. One Y lies on a 7-fold site of Hf, with 7 O at 2.15 to 2.34 Å. Those two atoms are 3.31 Å apart.", "relaxation_energy_eV": {"HSE06": 0.93, "DD-r²SCAN": 0.98, "HISS": 1.01, "r²SCAN": 0.86}, "phonon_energy_meV": {"HSE06": 45, "DD-r²SCAN": 45, "HISS": 47, "r²SCAN": 44}, "Huang_Rhys_factor": {"HSE06": 18.0, "DD-r²SCAN": 19.0, "HISS": 19.0, "r²SCAN": 16.0}}], "electron_capture": {"reaction": "W_Hf–Y_Hf(+1) + e⁻ → W_Hf–Y_Hf(0)", "centre": "attractive", "energy_released_eV": {"HSE06": 2.66, "DD-r²SCAN": 3.19, "HISS": 3.17, "r²SCAN": 2.13}, "barrier_rests_on_an_extended_curve_in": "r²SCAN", "Marcus's_barrier_eV": {"HSE06": 0.83, "DD-r²SCAN": 1.31, "HISS": 1.2, "r²SCAN": 0.49}, "emitted_light_eV": {"HSE06": 1.73, "DD-r²SCAN": 2.22, "HISS": 2.16, "r²SCAN": 1.27}, "its_width_at_0_K_eV": {"HSE06": 0.54, "DD-r²SCAN": 0.56, "HISS": 0.57, "r²SCAN": 0.52}, "absorbed_light_that_frees_the_carrier_eV": {"HSE06": 3.55, "DD-r²SCAN": 4.12, "HISS": 4.15, "r²SCAN": 2.95}, "doubts_on_the_cross_section": "An attractive centre often captures much faster through its hydrogen-like states.", "direct_multiphonon_cross_section_at_300_K_cm²": {"HSE06": 9.9e-21, "DD-r²SCAN": 5.5e-24, "HISS": 3.5e-23, "r²SCAN": 3e-18}, "its_range_among_the_hybrids_in_decades": 3.3, "in_HSE06": {"coupling_eV_per_u½Å": 0.021, "coupling_taken_at": "W_Hf–Y_Hf(0)", "Sommerfeld_factor_at_300_K": 10.0, "coefficient_at_300_K_cm³_per_s": 9.3e-14, "cross_section_cm²": {"150 K": 2.9e-21, "450 K": 6.2e-20}, "its_activation_energy_near_300_K_eV": 0.09}}, "hole_capture": {"reaction": "W_Hf–Y_Hf(0) + h⁺ → W_Hf–Y_Hf(+1)", "centre": "neutral", "energy_released_eV": {"HSE06": 3.06, "DD-r²SCAN": 3.39, "HISS": 3.4, "r²SCAN": 2.46}, "Marcus's_barrier_eV": {"HSE06": 1.26, "DD-r²SCAN": 1.55, "HISS": 1.46, "r²SCAN": 0.78}, "emitted_light_eV": {"HSE06": 2.17, "DD-r²SCAN": 2.46, "HISS": 2.43, "r²SCAN": 1.64}, "its_width_at_0_K_eV": {"HSE06": 0.52, "DD-r²SCAN": 0.53, "HISS": 0.55, "r²SCAN": 0.5}, "absorbed_light_that_frees_the_carrier_eV": {"HSE06": 3.99, "DD-r²SCAN": 4.36, "HISS": 4.42, "r²SCAN": 3.32}, "doubts_on_the_cross_section": "In HSE06 the capture releases over three times its relaxation energy, where one vibration gives far too little, and other routes usually take over. The coupling along the line is very weak, as it is where symmetry forbids it, so other vibrations, or a band just past the edge, may carry the capture.", "direct_multiphonon_cross_section_at_300_K_cm²": {"HSE06": "under 1e-24", "DD-r²SCAN": "under 1e-24", "HISS": "under 1e-24", "r²SCAN": 1.9e-24}, "in_HSE06": {"coupling_eV_per_u½Å": 0.0012, "coupling_taken_at": "W_Hf–Y_Hf(+1)", "Sommerfeld_factor_at_300_K": 1.0}}, "agreement_between_methods": {"the_level_lies": {"in the gap's upper half": "HSE06, DD-r²SCAN, HISS and r²SCAN"}, "the_lower_barrier_on_the_curves_is": {"the electron's": "HSE06, DD-r²SCAN, HISS and r²SCAN"}, "the_electron's_capture_is": {"inverted": "HSE06, DD-r²SCAN, HISS and r²SCAN"}, "the_hole's_capture_is": {"inverted": "HSE06, DD-r²SCAN, HISS and r²SCAN"}, "range_of_λ_among_the_hybrids_as_percent_of_its_mean": 8}, "atoms_in_HSE06": {"orbital_that_takes_the_carrier": "By Löwdin's projections at x = 0.5 and one k-point, which can make like atoms differ, it has 68% on W1 (mostly d) and 6% on O1 (mostly p), and 1% on the half of the atoms that is furthest from the defect.", "bonds_and_near_distances_that_change_most_Å_from_+1_to_0": ["Hf4–O4 2.403 → 2.268", "Hf3–O1 2.222 → 2.102", "O4–W1 1.999 → 2.111", "O1–W1 1.840 → 1.917", "Hf1–O2 2.246 → 2.175", "Hf2–O5 2.401 → 2.330"], "columns": "atom | place at x = 0, in Å from the defect's middle | move to x = 1, in Å | moments at x = 0 and 1, in μB | Bader charges likewise", "nearest_atoms": ["O1 | 0.27 -0.85 -0.96 | 0.04 -0.07 0.02 | 0.00 0.04 | -1.19 -1.27", "O2 | -0.12 1.58 -1.75 | 0.01 0.04 -0.04 | 0.00 0.02 | -1.22 -1.27", "O3 | -0.67 0.79 0.65 | 0.04 0.04 0.01 | 0.00 0.02 | -1.27 -1.29", "O4 | -1.87 -1.18 -2.40 | 0.03 -0.09 -0.08 | 0.00 0.03 | -1.32 -1.36", "O5 | -2.79 1.21 -0.26 | -0.02 0.04 0.07 | 0.00 0.01 | -1.33 -1.35", "O6 | -2.29 1.18 -2.69 | -0.03 0.00 0.01 | 0.00 0.01 | -1.34 -1.36", "O7 | 0.04 -1.87 1.82 | -0.01 0.01 0.01 | 0.00 0.00 | -1.36 -1.36", "O8 | 1.94 1.29 2.57 | 0.00 0.00 0.00 | 0.00 0.00 | -1.41 -1.41", "O9 | -2.28 -1.33 0.08 | -0.01 -0.01 0.00 | 0.00 0.01 | -1.37 -1.38", "O10 | 2.77 -1.42 0.01 | 0.04 0.00 0.01 | 0.00 0.00 | -1.42 -1.42", "O11 | 2.36 1.35 -0.15 | 0.02 0.00 0.00 | 0.00 0.00 | -1.41 -1.41", "O12 | 2.41 -1.35 2.77 | 0.00 0.00 0.00 | 0.00 0.00 | -1.41 -1.41", "Hf1 | -0.81 2.35 -3.74 | 0.00 -0.02 0.02 | 0.00 0.01 | 2.77 2.77", "Hf2 | -1.68 2.37 1.53 | 0.00 -0.01 -0.01 | 0.00 0.01 | 2.78 2.77", "Hf3 | 1.69 -2.45 -1.57 | -0.03 0.03 0.01 | 0.00 0.01 | 2.78 2.77", "Hf4 | -0.77 -2.87 -3.71 | -0.02 0.01 0.00 | 0.00 0.01 | 2.76 2.77"]}, "curves_in_HSE06": {"columns": "x | Q in u½Å | the cell's energy in eV above its own minimum, of W_Hf–Y_Hf(+1) | of W_Hf–Y_Hf(0). Brackets mark a point that the curve leaves out, as one charge's electrons are changing their state there or before it, and a dash one that wasn't obtained.", "points": ["-1.93 | -3.16 | 2.616 | –", "-1.44 | -2.36 | 1.412 | (3.899)", "-0.96 | -1.57 | 0.610 | 2.523", "-0.47 | -0.78 | 0.145 | 1.417", "0.00 | 0.00 | 0.000 | 0.648", "0.25 | 0.41 | 0.039 | 0.363", "0.50 | 0.82 | 0.155 | 0.161", "0.75 | 1.23 | 0.346 | 0.040", "1.00 | 1.63 | 0.612 | 0.000", "1.47 | 2.40 | 1.301 | 0.140", "1.96 | 3.21 | 2.320 | 0.603", "2.47 | 4.03 | 3.646 | 1.407", "2.98 | 4.87 | 5.344 | 2.612"]}, "host_crystal": {"primitive_cell_Å": ["5.1136 0.0000 -0.0068", "0.0000 5.1816 0.0000", "-0.8647 0.0000 5.2237"], "supercell_matrix": [[-1, 2, -1], [1, 2, 1], [2, -1, -1]], "nearest_image_Å": 12.4, "means_over_directions_in_r²SCAN": {"optical_permittivity": 4.55, "static_permittivity": 17.6, "mean_longitudinal_optical_phonon_meV": 83}, "masses_of_one_band_and_valley_in_HSE06": {"electron": {"density_of_states": 1.6, "harmonic_mean": 1.3}, "hole": {"density_of_states": 3.1, "harmonic_mean": 2.7}}}, "run_times": ["HSE06 relaxation and search for lower electronic states in our DFT code, 3 runs (144 atoms): 32 to 44 s each on one H100.", "HSE06 in our DFT code: both charges' relaxations, the points of both curves, and the searches for lower electronic states (144 atoms): 261 s on one H100.", "HSE06 relaxation of the perfect supercell, and band edges in the primitive cell, in our DFT code (144 atoms): 19 s on one H200.", "HSE06 electron–phonon couplings with the band edges in our DFT code (144 atoms): 192 s on one H100.", "DD-r²SCAN in our DFT code: both charges' relaxations, the points of both curves, and the searches for lower electronic states (144 atoms): 379 s on one H100.", "DD-r²SCAN relaxation of the perfect supercell, and band edges in the primitive cell, in our DFT code (144 atoms): 17 s on one H200.", "HISS in our DFT code: both charges' relaxations, the points of both curves, and the searches for lower electronic states (144 atoms): 386 s on one H100.", "HISS relaxation of the perfect supercell, and band edges in the primitive cell, in our DFT code (144 atoms): 49 s on one H200.", "r²SCAN in our DFT code: both charges' relaxations, the points of both curves, and the searches for lower electronic states (144 atoms): 1,528 s on 32 vCPUs (AMD EPYC 9755).", "r²SCAN relaxation of the perfect supercell, and band edges in the primitive cell, in our DFT code (144 atoms): 20 s on 32 vCPUs (AMD EPYC)."]}